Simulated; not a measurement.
{"formula": "Gd3MgAlS7", "space_group": "P6_3", "property": "electric field gradients and quadrupole couplings", "method": {"name": "r²SCAN", "program": "dft", "known_error": "In our tests on 74 crystals, none a known magnet or with a U, 83 quadrupole couplings lay typically 10% from the measured ones, but small ones can be far off, and in four salts with nearly degenerate d orbitals Fe's Mössbauer splittings were mostly 1.6 to 3 times too large."}, "notes": ["The gradients are for atoms at rest. Vzz is the tensor's principal value of largest size. A coupling is the size of eQVzz/h, for the isotope's tabulated quadrupole moment Q (Stone, IAEA, INDC(NDS)-0833, 2021). A site's number counts its element's sites in the structure's order.", "Spin–orbit coupling is left out, which can move the gradients at and beside Gd. In our tests it moved some heavy elements' by next to nothing, and Bi's in Bi₂Se₃ by over half.", "The gradient at Gd is less sure than the known error says: in our tests on three metals, Gd's was 0.4 to 1.6 times the measured one.", "The gradients are those of the magnetic state, whose order, uneven filling of the orbitals or slight distortion can give a site a gradient or an asymmetry that the structure's symmetry forbids. Where it makes a site's atoms differ, the largest is given. An NQR line leaves out the hyperfine field of that order, which would split it.", "The remaining notes are on the crystal's structure and ground state.", "The gap in r²SCAN is typically 20 to 30% too narrow, by our tests.", "r²SCAN can choose the wrong magnetic order, or give one to a crystal that really has none."], "caution": "Some of these results are doubtful; see the notes after them.", "values": {"sites": {"Gd": {"Vzz_1e21_V_per_m2": -11.2, "asymmetry": 0.25, "isotope": "155Gd", "quadrupole_coupling_size_MHz": 343, "highest_NQR_line_MHz": 173}, "Mg": {"Vzz_1e21_V_per_m2": -0.093, "asymmetry": 0.01, "isotope": "25Mg", "quadrupole_coupling_size_MHz": 0.447, "highest_NQR_line_MHz": 0.134}, "Al": {"Vzz_1e21_V_per_m2": -0.25, "asymmetry": 0.0, "Vzz_axis": "along c (towards a neighbouring S)", "isotope": "27Al", "quadrupole_coupling_size_MHz": 0.88, "highest_NQR_line_MHz": 0.264}, "S1": {"Vzz_1e21_V_per_m2": 4.54, "asymmetry": 0.0, "isotope": "33S", "quadrupole_coupling_size_MHz": 7.62, "highest_NQR_line_MHz": 3.81}, "S2": {"Vzz_1e21_V_per_m2": 2.7, "asymmetry": 0.16, "isotope": "33S", "quadrupole_coupling_size_MHz": 4.53, "highest_NQR_line_MHz": 2.27}, "S3": {"Vzz_1e21_V_per_m2": -1.96, "asymmetry": 0.87, "isotope": "33S", "quadrupole_coupling_size_MHz": 3.28, "highest_NQR_line_MHz": 1.83}}}, "structure": {"cell": {"a": 9.78, "c": 6.171}, "sites": [["Gd", "6c", 0.1512, 0.38, 0], ["Mg", "2a", 0, 0, 0.3244], ["Al", "2b", "1/3", "2/3", 0.4231], ["S", "2b", "1/3", "2/3", 0.7852], ["S", "6c", 0.0946, 0.5734, 0.2696], ["S", "6c", 0.1024, 0.2413, 0.5843]], "relaxed_in": "r²SCAN", "starting_structure": "a calculated one from the Materials Project"}, "ground_state": {"method": "r²SCAN", "program": "dft", "energy_above_hull_meV_per_atom": 10, "magnetic_order": "antiferromagnetic", "kind_of_order_is_decided_in_this_method": false}, "notes_on_the_results": {"notes": ["By Löwdin's projections, Al's p orbital along the axis of Vzz holds 0.57 electrons, and the two across it 0.54 each on average. These counts move charge from anions to cations, so they compare only between sites with like neighbours, and to about 0.03 electron. In our tests an imbalance of under 0.2 electron followed the gradient poorly.", "Where the asymmetry is near 1, Vzz's sign and axis say little.", "The remaining notes are on the crystal's structure and ground state.", "The magnetic order is undecided, since the lowest states are too close to rank with confidence."]}, "run_times": {"this_property": ["r²SCAN single point with electric field gradients (24 atoms, 96 k-points, spin-polarised): 3.1 min on 16 vCPUs (AMD EPYC).", "r²SCAN single point (24 atoms, 96 k-points, spin-polarised): 3.1 min on 16 vCPUs (AMD EPYC).", "Together these used 99 vCPU-minutes."]}}